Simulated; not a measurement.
{"material": "HfCo on Ge(001)", "family": "metallic compounds on silicon and germanium", "design": {"semiconductor": "Ge", "face": "(001)", "contact": "HfCo"}, "method": "Our DFT code. The contact is strained by up to 7% to fit the semiconductor's face, in up to eight orientations. For each, the learned potential PET-MAD searches where the two crystals end and how their outer atoms lie. Cells are ranked by its interface energy plus its energy for straining 1 nm of the contact. The lowest four, of those within 0.4 J/m² of the lowest, are relaxed in r²SCAN with PAW at 480 eV. Each alternates semiconductor and contact, with no vacuum and two interfaces, which are searched separately. Unless the face is polar, its barrier is the mean of the two. The electrostatic potential in the semiconductor's middle places the bulk's HSE06 band edges against r²SCAN's Fermi level, and the result is the mean over the cells. A cell's k-mesh is shifted to leave out the zone's centre and its other high-symmetry points, so that r²SCAN's narrow gap holds the Fermi level back less. VASP supplied the edges' small steps from the k-mesh to the true extrema, and the valence edge's rise by spin–orbit coupling.", "check_against_measurements": {"summary": "This method failed its comparison with measurements on such contacts. Against published barriers of 12 compound contacts on Si and Ge, half of them sputtered nitrides and most with one reading, it was 0.30 eV off (root mean square). The difference between two contacts was 0.36 eV off, which is worse than the 0.26 eV of predicting none, and had the right sign in only 7 of 18 pairs that differ by 0.2 eV or more. Three of the nitrides, including the worst miss, had an amorphous layer at the interface, which the calculation lacks, but it fails without them too. SiGe and interface energies are unchecked. So these values are this method's, and aren't known to be a real contact's.", "properties": {}}, "known_limit": "In the comparison with measurements, six of the seven contacts on Ge whose electron barriers were calculated under 0.35 eV measure 0.49 to 0.60 eV. So a low calculated electron barrier on Ge, or a high one for holes, is probably not a real contact's.", "no_result": "2 of its 3 cells gave no result, as their electrons didn't reach self-consistency, their distances or energies were impossible, or their runs were lost.", "run_times": ["structure search with the learned potential PET-MAD, 3 runs (146 to 166 atoms): 469 to 1,250 s each on 16 vCPUs (AMD EPYC, Intel Xeon).", "r²SCAN relaxation in our DFT code, 2 runs (146 to 148 atoms): 9,207 to 22,072 s each on 16 vCPUs (AMD EPYC, Intel Xeon).", "r²SCAN single point in our DFT code (146 atoms): 8,188 s on 60 vCPUs (Intel Xeon).", "r²SCAN single point in our DFT code, with no result: 34,931 s on 60 vCPUs (Intel Xeon).", "a step, with no result: 6,489 s on 60 vCPUs (Intel Xeon)."]}